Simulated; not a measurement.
{"formula": "Au12Zn6In", "space_group": "R-3", "property": "orbital make-up of the electronic states", "method": {"name": "r²SCAN, with Löwdin's projections of the states", "program": "our DFT code", "known_error": "In our tests on 61 crystals, our DFT code and VASP agreed within 0.05 eV on a centre and 1 point on a share nine times in ten, but another choice of orbitals often changes a share by 10 to 60% of itself, and typically moves a centre by 0.1 eV, or by 0.3 for an early metal's d and 0.7 for a metal's p."}, "notes": ["Our DFT code projects the states on free atoms' orbitals, made orthogonal by Löwdin's method, and our own script averages over energy, so counts and shares are approximate.", "A shell's centre is the mean energy of the middle 80% of its filled states, over all its element's atoms, and its marks are the means around their 10% and 90% points. Its count includes its share of the bonds, so a formally empty shell has one too.", "In our tests against measurement (in arXiv:1505.05245 and arXiv:2007.11150), r²SCAN put the d states of Zn and Cd 1.6 to 3.2 eV too high.", "Energies are from the Fermi level, and states are counted down to −12 eV, or −17 for Zn 3d, In 5s and In 5p. A shell may have gaps between its marks, so its centre is a mean and needn't be a level. Weight in a distant band can pull a mark far out, and the centre too.", "Densities of states are of both spins, and are converged to about 5%, except beside narrow peaks and in dips. Those at the Fermi level are averaged over about 0.1 eV, so beside a steep edge they take in its tail.", "These states are calculated without spin–orbit coupling, which would split Au 5d and In 5p."], "caution": "Some of these results are doubtful; see the notes after them.", "structure": {"cell": {"a": 12.483, "c": 7.046}, "sites": [["Au", "18f", 0.0068, 0.1415, 0.3409], ["Au", "18f", 0.0593, 0.5045, 0.674], ["Zn", "18f", 0.0265, 0.7479, 0.3267], ["In", "3a", 0, 0, 0]], "relaxed_in": "r²SCAN", "starting_structure": "a calculated one from the Alexandria database"}, "values": {"filled_shells": {"Au 5d": {"electrons_per_atom": 9.8, "centre_eV": -4.85, "lower_mark_eV": -6.8, "upper_mark_eV": -3.1}, "Zn 3d": {"electrons_per_atom": 10.0, "centre_eV": -7.81, "lower_mark_eV": -8.2, "upper_mark_eV": -6.8}, "In 5s": {"electrons_per_atom": 1.4, "centre_eV": -6.06, "lower_mark_eV": -9.3, "upper_mark_eV": -1.1}, "In 5p": {"electrons_per_atom": 2.6, "centre_eV": -4.14, "lower_mark_eV": -7.9, "upper_mark_eV": -0.5}}, "states_at_the_fermi_level_per_eV_per_atom": 0.25, "mean_states_per_eV_per_atom_in_ranges_from_the_fermi_level": {"−1.5 to 0 eV": 0.28, "−0.3 to 0 eV": 0.27, "0 to 0.3 eV": 0.24, "0 to 1.5 eV": 0.24}, "shares_at_the_fermi_level_percent": {"Au 5d": 17, "In 5p": 9, "In 5s": 2, "Zn 3d": 1, "the rest": 71}, "states_at_the_fermi_level_per_eV_per_atom_of_its_element": {"Au 5d": 0.069, "Zn 3d": 0.005, "In 5s": 0.11, "In 5p": 0.44}}, "ground_state": {"method": "r²SCAN", "program": "our DFT code", "energy_above_hull_meV_per_atom": 29, "magnetic_order": "none"}, "notes_on_the_results": {"notes": ["Within 1.5 eV of the Fermi level the density of states, per eV and atom and averaged over about 0.1 eV, is highest (0.32) at the lower end of that range. Within 1.5 eV of the Fermi level it is lowest (0.23) at +0.50 eV.", "The rest of the states lies in shells that aren't named, such as most elements' outer s, or in no orbital, as between the atoms. At the Fermi level it is so large that the named shells are a poor description. Most metals' empty p shells aren't projected on, so their neighbours' counts and shares take in part of that weight."]}, "run_times": {"this_property": ["Our DFT code, r²SCAN single point with density of states (19 atoms, 6×6×6 k-mesh, 11×11×11 k-mesh for the density of states): 79 s on 16 vCPUs (AMD EPYC)."]}}